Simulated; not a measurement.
{"material": "Pd5Pb3", "space_group": "C2/c (15)", "method": "Plane-wave PAW DFT in our DFT code, on a perfect, fully ordered crystal, which may really be disordered, or stable only at another pressure or temperature. The main method, r²SCAN, relaxed it at 0 K within its space group, and searched its primitive cell for a lower electronic or magnetic state. Its Fermi surface is in r²SCAN, PBEsol, LAK (the meta-GGA of Lebeda, Aschebrock and Kümmel), HSE06 and r²SCAN with spin–orbit coupling, all from that structure and any moments, with no further search. Spin–orbit coupling is left out unless it's named. The interpolated bands were cut into sheets at a row of energies, for a thermal mean at 295 K, and Chambers's formula was summed over the electrons' semiclassical orbits on them, without magnetic breakdown. Except in any section on phonons, the scattering isn't calculated. Every state is assumed to have either the same mean free path λ or the same relaxation time, whose size then cancels from the weak-field Hall coefficient. In r²SCAN, PBEsol, LAK, HSE06 and r²SCAN with spin–orbit coupling the sheets are the program's coarser ones, since the run with the usual ones failed. The Hall tensors for assumed scattering in r²SCAN, PBEsol, LAK, HSE06 and r²SCAN with spin–orbit coupling, at 295 K, and any bands' parts of them, come instead from further runs, in which our own code summed the weak-field limit of Chambers's formula over the sheets' triangles, with no orbits. Those sheets were cut at the usual accuracy.", "definitions": "The Hall tensor R is that of E = (R B) × J, and is negative for electrons. Its mean is a third of its trace. The Hall density is 1/|eR|, from that mean, and counts the carriers only for a single round pocket. ρλ is the resistivity times an equal path, and its mean is that of the mean conductivity. The Hall mobility is the size of the mean R over the mean resistivity, so in an anisotropic metal it mixes directions. It's left out where the anisotropy is extreme, or puts it above the mobility for every choice of axes. The ballistic conductance is per area of the named plane. x lies along a, y in the plane of a and b, and z at right angles to both.", "tests": "Our tests, as shares of a Hall tensor's largest component (or of 0.5e-10 m³/C, if that is more), for assumed scattering: in the main method, finer meshes and sheets moved about 4,000 metals' tensors at 0 K by a median 0.3%, about one in 100 by over 10%, and the worst by 56%. Our own sum over the triangles stands in for the orbits where the usual sheets failed, where ρλ differs over tenfold between directions, or where the tensors at 0 and 295 K lie very far apart. In PBEsol, VASP with BoltzTraP2 repeated 131 cells of up to 8 atoms within a median 2.5% for equal paths and 5% for equal times, though a tenth were over about 20% off, and the worst 73%. The finer settings moved the mean transverse magnetoresistance at 100 T nm by a median 0.3% of itself and up to 20%, where it's over 0.001%. HSE06's k-mesh is twice as coarse as the others', and neither it nor the phonons' meshes were tested.", "lab_check": "Our Hall coefficients missed their lab check, which was fixed beforehand for equal paths. In 15 nonmagnetic compounds at room temperature, two of them silicides and none an aluminide, the main method's differed from the measured ones by a median 59%, with one sign wrong, and 5 of 14 elements' signs were wrong too. For equal times the compounds' differed by 57%, with no sign wrong. With the phonons' own scattering they differed by 39%, with no sign wrong, in the 14 that gave a value. Most of the measurements are of films or were read off figures, and three doubtful ones were left out. Other studies of three of our worst misses, which we looked for only afterwards, differ from those used by up to tenfold and lie nearer to ours, so these figures may overstate our errors up to twofold.", "series": ["The Pb–Pd system: Hall coefficients"], "doubts": ["Some of these results are doubtful; see the notes after them."], "with_the_phonons'_scattering": "Its phonons weren't calculated, so its stability is unchecked too.", "Hall_coefficient_at_295_K_for_assumed_scattering_1e-10_m3_C": {"r²SCAN": {"equal_mean_free_paths": {"xx": -2.78, "xz": 1.81, "yy": 0.298, "zx": 1.97, "zz": 2.04, "mean": -0.148}, "equal_relaxation_times": {"xx": -3.85, "xz": 1.66, "yy": 0.389, "zx": 1.67, "zz": 0.458, "mean": -1.0}}, "PBEsol": {"equal_mean_free_paths": {"xx": -2.91, "xz": 1.94, "yy": 1.09, "zx": 2.08, "zz": 1.67, "mean": -0.049}, "equal_relaxation_times": {"xx": -3.69, "xz": 1.7, "yy": 0.714, "zx": 1.78, "zz": 0.169, "mean": -0.934}}, "LAK": {"equal_mean_free_paths": {"xx": -2.42, "xz": 1.23, "yy": -0.136, "zx": 1.42, "zz": 2.22, "mean": -0.112}, "equal_relaxation_times": {"xx": -3.55, "xz": 1.3, "yy": 0.301, "zx": 1.29, "zz": 0.914, "mean": -0.778}}, "HSE06": {"equal_mean_free_paths": {"xx": -2.28, "xz": 1.06, "yy": -0.93, "zx": 1.14, "zz": 2.38, "mean": -0.276}, "equal_relaxation_times": {"xx": -4.07, "xz": 0.989, "yy": -0.973, "zx": 0.925, "zz": -0.111, "mean": -1.72}}, "r²SCAN with spin–orbit coupling": {"equal_mean_free_paths": {"xx": -0.386, "xz": 1.53, "yy": 2.61, "zx": 1.71, "zz": 3.11, "mean": 1.78}, "equal_relaxation_times": {"xx": -1.84, "xz": 1.66, "yy": 3.2, "zx": 1.78, "zz": 1.67, "mean": 1.01}}}, "its_mean_for_equal_paths": {"sign": "The methods disagree on its sign.", "range_across_methods_1e-10_m3_C": 2.06, "as_percent_of_their_mean_size": 430.0}, "from_that_mean": {"HSE06": {"sign": "as of electrons", "Hall_density_1e22_per_cm3": 22.6, "Hall_density_per_atom": 4.28, "Hall_mobility_for_each_nm_of_path_cm2_V_s": 0.155}, "r²SCAN with spin–orbit coupling": {"sign": "as of holes", "Hall_density_1e22_per_cm3": 3.51, "Hall_density_per_atom": 0.666, "Hall_mobility_for_each_nm_of_path_cm2_V_s": 0.849}}, "by_band_in_r²SCAN_for_equal_paths": {"about": "The bands near the Fermi level, upwards in energy, but for those with next to no part. Two that a screw axis sticks together on a face of the zone count as one.", "bands": [{"percent_of_the_conductivity": 1.8, "part_of_the_mean_Hall_coefficient_1e-10_m3_C": 0.869}, {"percent_of_the_conductivity": 51.5, "part_of_the_mean_Hall_coefficient_1e-10_m3_C": 8.82}, {"percent_of_the_conductivity": 40.1, "part_of_the_mean_Hall_coefficient_1e-10_m3_C": -8.29}, {"percent_of_the_conductivity": 6.1, "part_of_the_mean_Hall_coefficient_1e-10_m3_C": -1.4}, {"percent_of_the_conductivity": 0.5, "part_of_the_mean_Hall_coefficient_1e-10_m3_C": -0.149}]}, "magnetoresistance": {"about": "The rise of the resistivity in a field, in % and to no finer than 0.001, for equal paths. It depends only on the field times the path. A mean is over fields and currents along x, y and z. These values have no lab check.", "transverse_mean": {"r²SCAN": {"100 T nm": 6.5, "1000 T nm": 140.0}, "PBEsol": {"100 T nm": 6.4, "1000 T nm": 140.0}, "LAK": {"100 T nm": 6.4, "1000 T nm": 130.0}, "HSE06": {"100 T nm": 6.3, "1000 T nm": 130.0}, "r²SCAN with spin–orbit coupling": {"100 T nm": 5.0, "1000 T nm": 130.0}}, "longitudinal_mean": {"r²SCAN": {"100 T nm": 3.8, "1000 T nm": 51.0}, "PBEsol": {"100 T nm": 3.7, "1000 T nm": 51.0}, "LAK": {"100 T nm": 3.7, "1000 T nm": 50.0}, "HSE06": {"100 T nm": 3.5, "1000 T nm": 48.0}, "r²SCAN with spin–orbit coupling": {"100 T nm": 2.6, "1000 T nm": 42.0}}, "in_r²SCAN_at_100_T_nm": {"field along x": {"current along x": 4.2, "current along y": 6.8, "current along z": 6.9}, "field along y": {"current along x": 6.3, "current along y": 3.5, "current along z": 6.6}, "field along z": {"current along x": 6.5, "current along y": 6.1, "current along z": 3.5}}}, "Fermi_surface": {"r²SCAN": {"rho_lambda_1e-16_ohm_m2": {"xx": 19.3, "xz": -0.233, "yy": 17.6, "zx": -0.233, "zz": 17.2, "mean": 18.0}, "mean_speed_1e5_m_s": 4.26, "ballistic_conductance_1e15_S_m2": {"(001)": 0.428, "(100)": 0.407, "(010)": 0.416, "(110)": 0.421, "(101)": 0.426, "(011)": 0.431, "(111)": 0.427}}, "PBEsol": {"rho_lambda_1e-16_ohm_m2": {"xx": 19.9, "xz": -0.545, "yy": 17.1, "zx": -0.545, "zz": 17.4, "mean": 18.0}, "mean_speed_1e5_m_s": 3.85, "ballistic_conductance_1e15_S_m2": {"(001)": 0.423, "(100)": 0.401, "(010)": 0.423, "(110)": 0.425, "(101)": 0.425, "(011)": 0.431, "(111)": 0.429}}, "LAK": {"rho_lambda_1e-16_ohm_m2": {"xx": 18.5, "xz": 0.253, "yy": 18.5, "zx": 0.253, "zz": 16.9, "mean": 17.9}, "mean_speed_1e5_m_s": 4.47, "ballistic_conductance_1e15_S_m2": {"(001)": 0.432, "(100)": 0.41, "(010)": 0.402, "(110)": 0.413, "(101)": 0.427, "(011)": 0.429, "(111)": 0.424}}, "HSE06": {"rho_lambda_1e-16_ohm_m2": {"xx": 18.4, "xz": -0.0509, "yy": 18.2, "zx": -0.0509, "zz": 17.0, "mean": 17.8}, "mean_speed_1e5_m_s": 5.66, "ballistic_conductance_1e15_S_m2": {"(001)": 0.434, "(100)": 0.417, "(010)": 0.407, "(110)": 0.418, "(101)": 0.43, "(011)": 0.43, "(111)": 0.426}}, "r²SCAN with spin–orbit coupling": {"rho_lambda_1e-16_ohm_m2": {"xx": 23.2, "xz": -0.517, "yy": 20.4, "zx": -0.517, "zz": 19.6, "mean": 20.9}, "mean_speed_1e5_m_s": 3.68, "ballistic_conductance_1e15_S_m2": {"(001)": 0.37, "(100)": 0.35, "(010)": 0.358, "(110)": 0.36, "(101)": 0.372, "(011)": 0.374, "(111)": 0.371}}}, "at_0_K": {"Hall_coefficient_1e-10_m3_C": {"r²SCAN": {"equal_mean_free_paths": {"xx": -0.302, "xz": 2.81, "yy": 1.55, "zx": 3.09, "zz": 3.51, "mean": 1.59}, "equal_relaxation_times": {"xx": -2.85, "xz": 2.14, "yy": 0.704, "zx": 2.2, "zz": 0.952, "mean": -0.399}}}, "largest_change_of_a_component_with_finer_meshes_and_sheets_in_r²SCAN": {"equal_mean_free_paths": {"1e-10_m3_C": 0.007, "percent_of_the_largest_component": 0.2}, "equal_relaxation_times": {"1e-10_m3_C": 0.013, "percent_of_the_largest_component": 0.5}}}, "copper_calculated_likewise": {"Hall_coefficient_at_295_K_1e-10_m3_C": {"with_the_phonons'_scattering": {"r²SCAN": -0.399, "PBEsol": -0.389, "RPBE": -0.477}, "equal_mean_free_paths": {"r²SCAN": -0.357, "PBEsol": -0.358, "LAK": -0.35, "HSE06": -0.375}, "equal_relaxation_times": {"r²SCAN": -0.452, "PBEsol": -0.453, "LAK": -0.444, "HSE06": -0.472}}, "transverse_magnetoresistance_at_100_T_nm_percent": {"r²SCAN": 0.027, "PBEsol": 0.027, "LAK": 0.027, "HSE06": 0.028}}, "structure_in_r²SCAN": {"conventional_cell": {"lengths_A": [12.3836, 7.749, 7.383], "angles_deg": [90.0, 121.05, 90.0]}, "primitive_vectors_A": [[6.1918, -3.8745, 0.0], [6.1918, 3.8745, 0.0], [-3.8083, 0.0, 6.325]], "fractional_sites": [["Pd", 0.0, 0.5, 0.0], ["Pd", 0.5, 0.0, 0.5], ["Pd", 0.8328, 0.3256, 0.1582], ["Pd", 0.6744, 0.1672, 0.3418], ["Pd", 0.1672, 0.6744, 0.8418], ["Pd", 0.3256, 0.8328, 0.6582], ["Pd", 0.0859, 0.257, 0.5916], ["Pd", 0.743, 0.9141, 0.9084], ["Pd", 0.9141, 0.743, 0.4084], ["Pd", 0.257, 0.0859, 0.0916], ["Pb", 0.1103, 0.8897, 0.25], ["Pb", 0.8897, 0.1103, 0.75], ["Pb", 0.7122, 0.5841, 0.5381], ["Pb", 0.4159, 0.2878, 0.9619], ["Pb", 0.2878, 0.4159, 0.4619], ["Pb", 0.5841, 0.7122, 0.0381]]}, "notes_on_the_results": {"doubts": ["In HSE06 the program warned of a possible lower state, with a gap or unpaired spins, though true metals can get that warning too. None was searched for.", "In r²SCAN its bands' parts of the mean Hall coefficient for equal paths nearly cancel, so unequal scattering could change even its sign."]}, "run_times": ["r²SCAN relaxation of the crystal, with a search for lower electronic states, in our DFT code (16 atoms): 1,322 s on 32 vCPUs (Intel Xeon).", "r²SCAN Fermi sheets at 295 K, with their orbits in a magnetic field, in our DFT code, in which at least one calculation stopped for want of memory: 147 s on 16 vCPUs (AMD EPYC).", "r²SCAN Fermi sheets at 295 K, with their orbits in a magnetic field, in our DFT code (16 atoms): 203 s on 16 vCPUs (AMD EPYC).", "r²SCAN Fermi sheets at 0 K, with their orbits in a magnetic field, in our DFT code, 2 runs (16 atoms): 88 to 380 s each on 16 vCPUs (AMD EPYC, Intel Xeon).", "PBEsol Fermi sheets at 295 K, with their orbits in a magnetic field, in our DFT code, in which at least one calculation stopped for want of memory: 218 s on 16 vCPUs (Intel Xeon).", "PBEsol Fermi sheets at 295 K, with their orbits in a magnetic field, in our DFT code (16 atoms): 145 s on 16 vCPUs (AMD EPYC).", "LAK Fermi sheets at 295 K, with their orbits in a magnetic field, in our DFT code, in which at least one calculation stopped for want of memory: 290 s on 16 vCPUs (Intel Xeon).", "LAK Fermi sheets at 295 K, with their orbits in a magnetic field, in our DFT code (16 atoms): 434 s on 16 vCPUs (AMD EPYC 9755).", "HSE06 Fermi sheets at 295 K, with their orbits in a magnetic field, in our DFT code, in which at least one calculation stopped for want of memory: 496 s on 16 vCPUs (AMD EPYC).", "HSE06 Fermi sheets at 295 K, with their orbits in a magnetic field, in our DFT code (16 atoms): 730 s on 16 vCPUs (Intel Xeon).", "r²SCAN with spin–orbit coupling Fermi sheets at 295 K, with their orbits in a magnetic field, in our DFT code, in which at least one calculation stopped for want of memory: 1,104 s on 16 vCPUs (Intel Xeon).", "r²SCAN with spin–orbit coupling Fermi sheets at 295 K, with their orbits in a magnetic field, in our DFT code (16 atoms): 315 s on 16 vCPUs (AMD EPYC).", "r²SCAN Fermi sheets at 295 K, for the sum over their triangles, in our DFT code, in which at least one calculation stopped for want of memory: 314 s on 16 vCPUs (Intel Xeon).", "r²SCAN Fermi sheets at 295 K, for the sum over their triangles, in our DFT code (16 atoms): 2,457 s on 32 vCPUs (Intel Xeon).", "PBEsol Fermi sheets at 295 K, for the sum over their triangles, in our DFT code, in which at least one calculation stopped for want of memory: 296 s on 16 vCPUs (Intel Xeon).", "PBEsol Fermi sheets at 295 K, for the sum over their triangles, in our DFT code (16 atoms): 992 s on 32 vCPUs (AMD EPYC).", "LAK Fermi sheets at 295 K, for the sum over their triangles, in our DFT code, in which at least one calculation stopped for want of memory: 250 s on 16 vCPUs (AMD EPYC 9755).", "LAK Fermi sheets at 295 K, for the sum over their triangles, in our DFT code (16 atoms): 3,051 s on 32 vCPUs (Intel Xeon).", "HSE06 Fermi sheets at 295 K, for the sum over their triangles, in our DFT code, in which at least one calculation stopped for want of memory: 483 s on 16 vCPUs (Intel Xeon).", "HSE06 Fermi sheets at 295 K, for the sum over their triangles, in our DFT code (16 atoms): 3,274 s on 32 vCPUs (AMD EPYC).", "r²SCAN with spin–orbit coupling Fermi sheets at 295 K, for the sum over their triangles, in our DFT code, in which at least one calculation stopped for want of memory: 224 s on 16 vCPUs (AMD EPYC).", "r²SCAN with spin–orbit coupling Fermi sheets at 295 K, for the sum over their triangles, in our DFT code, in which at least one calculation stopped for want of memory: 1,392 s on 32 vCPUs (Intel Xeon).", "r²SCAN with spin–orbit coupling Fermi sheets at 295 K, for the sum over their triangles, in our DFT code (16 atoms): 3,297 s on 32 vCPUs (AMD EPYC)."]}